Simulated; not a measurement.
{"formula": "WSi2", "space_group": "I4/mmm", "property": "relaxed structure and ground state", "method": {"name": "PBEsol", "program": "VASP 6.6.1", "in_general": "The crystal is relaxed with density functional theory in VASP, a plane-wave PAW code, using PBEsol, a GGA functional, with spin. DFT starts from a learned potential's guess (PET-MAD or PET-OMat) where that lies near the starting structure, and from the starting structure too where the guess goes far. A few collinear magnetic orders are tried wherever a moment survives, and the relaxation keeps the starting symmetry unless such an order lowers it. All this is at 0 K, for perfectly ordered crystals, without zero-point energy, spin–orbit coupling, a Hubbard U or long-range dispersion forces. VASP gives the energies, forces and stresses, and our own optimiser moves the atoms and the cell, with the stress corrected for the finite cutoff."}, "structure": {"cell": {"a": 3.203, "c": 7.816}, "sites": [["W", "2a", 0, 0, 0], ["Si", "4e", 0, 0, 0.3345]], "relaxed_in": "PBEsol", "starting_structure": "a measured one from the Crystallography Open Database", "before_relaxation": {"space_group": "I4/mmm", "cell": {"a": 3.214, "c": 7.83}, "sites": [["W", "2a", 0, 0, 0], ["Si", "4e", 0, 0, 0.3347]]}}, "values": {"volume_Å3_per_atom": 13.37, "density_g_per_cm3": 9.94, "formation_energy_eV_per_atom": -0.446, "band_gap_eV": 0.0, "magnetic_order": "none"}, "measured": ["Measured at an unlisted temperature: a = 3.214 Å and c = 7.830 Å (Materials Research Society Symposia Proceedings 646 N4.3.1, 2001; COD 1532195). The relaxed volume is 0.9% smaller. In the measured cell, the relaxed fractional coordinates put every atom within 0.01 Å of its measured place."], "notes_on_the_results": {"notes": ["Relaxed WSi₂: space group I4/mmm, 3 atoms in the primitive cell, 13.37 Å³ per atom, 9.94 g/cm³", "Neighbours: W has 10 Si at 2.61 Å and 4 W at 3.20 Å. Si has 5 Si (1 at 2.59 and 4 at 2.62 Å) and 5 W at 2.61 Å.", "Formation energy: −0.446 eV per atom, from bcc W (space group Im-3m) and Si (space group Fd-3m).", "Magnetism: no moments. No lower state came from starting with parallel spins.", "Band gap (PBEsol): none, so it is a metal. Its electrons could fill whole bands, but these overlap the next by at least 1.27 eV. The density of states at the Fermi level, averaged over about 0.1 eV, is 0.07 per eV per atom."]}, "run_times": {"this_calculation": ["VASP, PBEsol single point, 3 runs (3 atoms, light settings): from 7 s (576 k-points) to 16 s (576 k-points, spin-polarised) on 16 vCPUs, summing to 34 s.", "The learned potential PET-OMat, finite-difference Hessian to precondition DFT's relaxation, 2 runs (3 atoms): 12 s each on 4 vCPUs (AMD EPYC).", "VASP, PBEsol relaxation, 2 runs (3 atoms, 3 steps): 23 s (512 k-points) and 51 s (3,087 k-points) on 16 vCPUs (AMD EPYC).", "VASP, PBEsol single point with band energies (3 atoms, 1,125 k-points, bands at 284 k-points): 16 s on 16 vCPUs (AMD EPYC).", "Together these used 35 vCPU-minutes."]}}